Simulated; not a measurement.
{"formula": "MoO3", "space_group": "Pc", "property": "Raman spectrum", "method": {"name": "harmonic modes at Γ, from force constants by displacements in r²SCAN+rVV10, and Born charges and Raman tensors by perturbation theory in r²SCAN, with Placzek's formula for a powder's areas at 532 nm and 300 K, off resonance", "program": "The DFT code, with our own scripts for the modes, their symmetries and their areas", "known_error": "In our tests on 40 insulators, half of 110 measured Raman lines were met within 1.4%, and nine in ten within 7%; the line of largest area was the one that is measured strongest in 8 of 10 crystals (whose spectra we took from memory), and no efficiency was set against a measured one."}, "notes": ["Strongest means of largest area. Widths aren't calculated, and a narrow line may stand taller.", "Only a few kinds of bond are examined in naming a mode's motion, so it may also stretch others.", "Polar modes are given at their transverse frequencies, with only the Raman area that is scattered within about 15 cm⁻¹ of those. Their longitudinal and oblique waves scatter at other frequencies, and are left out of the lines, the total and the shares.", "Stability away from Γ wasn't calculated.", "The remaining notes are on the crystal's structure and ground state.", "The gap in r²SCAN+rVV10 is typically 20 to 30% too narrow, by our tests."], "caution": "Some of these results are doubtful; see the notes after them.", "values": {"lines_allowed_by_symmetry": 45, "strongest_line_cm-1": 101, "strongest_line_percent_of_area": 22, "strongest_line_efficiency_1e-9_per_cm_per_sr": 5700, "total_efficiency_1e-9_per_cm_per_sr": 26000, "lines": [{"frequency_cm-1": 46, "symmetry": "A″", "area_percent_of_strongest": null, "kinetic_energy_and_motion": "Mo 70%, O 30%"}, {"frequency_cm-1": 59, "symmetry": "A′", "area_percent_of_strongest": 2, "kinetic_energy_and_motion": "Mo 51%, O 49%"}, {"frequency_cm-1": 73, "symmetry": "A′", "area_percent_of_strongest": 8, "kinetic_energy_and_motion": "O 91%"}, {"frequency_cm-1": 90, "symmetry": "A′", "area_percent_of_strongest": 6, "kinetic_energy_and_motion": "O 70%, Mo 30%"}, {"frequency_cm-1": 101, "symmetry": "A″", "area_percent_of_strongest": 100, "kinetic_energy_and_motion": "Mo 72%, O 28%"}, {"frequency_cm-1": 119, "symmetry": "A″", "area_percent_of_strongest": 1, "kinetic_energy_and_motion": "Mo 63%, O 37%"}, {"frequency_cm-1": 134, "symmetry": "A′", "area_percent_of_strongest": "<1", "kinetic_energy_and_motion": "Mo 71%, O 29%"}, {"frequency_cm-1": 187, "symmetry": "A″", "area_percent_of_strongest": 11, "kinetic_energy_and_motion": "O 69%, Mo 31%"}, {"frequency_cm-1": 188, "symmetry": "A″", "area_percent_of_strongest": 4, "kinetic_energy_and_motion": "O 70%, Mo 30%"}, {"frequency_cm-1": 204, "symmetry": "A′", "area_percent_of_strongest": 1, "kinetic_energy_and_motion": "O 90%"}, {"frequency_cm-1": 212, "symmetry": "A″", "area_percent_of_strongest": 6, "kinetic_energy_and_motion": "O 92%"}, {"frequency_cm-1": 221, "symmetry": "A′", "area_percent_of_strongest": 11, "kinetic_energy_and_motion": "O 88%"}, {"frequency_cm-1": 234, "symmetry": "A″", "area_percent_of_strongest": 8, "kinetic_energy_and_motion": "O 89%"}, {"frequency_cm-1": 238, "symmetry": "A′", "area_percent_of_strongest": 43, "kinetic_energy_and_motion": "O 73%, Mo 27%"}, {"frequency_cm-1": 243, "symmetry": "A′", "area_percent_of_strongest": 21, "kinetic_energy_and_motion": "O 73%, Mo 27%"}, {"frequency_cm-1": 263, "symmetry": "A′", "area_percent_of_strongest": 4, "kinetic_energy_and_motion": "O 82%, Mo 18%"}, {"frequency_cm-1": 277, "symmetry": "A′", "area_percent_of_strongest": 12, "kinetic_energy_and_motion": "O 88%"}, {"frequency_cm-1": 285, "symmetry": "A″", "area_percent_of_strongest": "<1", "kinetic_energy_and_motion": "O 70%, Mo 30%"}, {"frequency_cm-1": 290, "symmetry": "A′", "area_percent_of_strongest": 2, "kinetic_energy_and_motion": "O 62%, Mo 38%"}, {"frequency_cm-1": 291, "symmetry": "A″", "area_percent_of_strongest": 9, "kinetic_energy_and_motion": "O 84%, Mo 16%"}, {"frequency_cm-1": 302, "symmetry": "A″", "area_percent_of_strongest": 4, "kinetic_energy_and_motion": "O 79%, Mo 21%"}, {"frequency_cm-1": 304, "symmetry": "A′", "area_percent_of_strongest": 44, "kinetic_energy_and_motion": "O 65%, Mo 35%"}, {"frequency_cm-1": 318, "symmetry": "A″", "area_percent_of_strongest": 5, "kinetic_energy_and_motion": "O 87%"}, {"frequency_cm-1": 349, "symmetry": "A′", "area_percent_of_strongest": "<1", "kinetic_energy_and_motion": "O 84%, Mo 16%"}, {"frequency_cm-1": 355, "symmetry": "A′", "area_percent_of_strongest": "<1", "kinetic_energy_and_motion": "O 85%, Mo 15%"}, {"frequency_cm-1": 387, "symmetry": "A″", "area_percent_of_strongest": "<1", "kinetic_energy_and_motion": "O 76%, Mo 24%"}, {"frequency_cm-1": 388, "symmetry": "A″", "area_percent_of_strongest": "<1", "kinetic_energy_and_motion": "O 73%, Mo 27%"}, {"frequency_cm-1": 424, "symmetry": "A′", "area_percent_of_strongest": 2, "kinetic_energy_and_motion": "O 92%"}, {"frequency_cm-1": 435, "symmetry": "A′", "area_percent_of_strongest": 3, "kinetic_energy_and_motion": "O 95%"}, {"frequency_cm-1": 436, "symmetry": "A″", "area_percent_of_strongest": 2, "kinetic_energy_and_motion": "O 75%, Mo 25%"}, {"frequency_cm-1": 442, "symmetry": "A″", "area_percent_of_strongest": 5, "kinetic_energy_and_motion": "O 96%"}, {"frequency_cm-1": 454, "symmetry": "A″", "area_percent_of_strongest": 1, "kinetic_energy_and_motion": "O 71%, Mo 29%"}, {"frequency_cm-1": 461, "symmetry": "A″", "area_percent_of_strongest": "<1", "kinetic_energy_and_motion": "O 87%"}, {"frequency_cm-1": 596, "symmetry": "A″", "area_percent_of_strongest": 38, "kinetic_energy_and_motion": "O 95%; stretches Mo–O"}, {"frequency_cm-1": 601, "symmetry": "A″", "area_percent_of_strongest": 2, "kinetic_energy_and_motion": "O 94%; stretches Mo–O"}, {"frequency_cm-1": 641, "symmetry": "A′", "area_percent_of_strongest": 61, "kinetic_energy_and_motion": "O 95%; stretches Mo–O"}, {"frequency_cm-1": 660, "symmetry": "A′", "area_percent_of_strongest": 22, "kinetic_energy_and_motion": "O 94%; stretches Mo–O"}, {"frequency_cm-1": 703, "symmetry": "A′", "area_percent_of_strongest": 2, "kinetic_energy_and_motion": "O 79%, Mo 21%; stretches Mo–O"}, {"frequency_cm-1": 723, "symmetry": "A′", "area_percent_of_strongest": "<1", "kinetic_energy_and_motion": "O 77%, Mo 23%; stretches Mo–O"}, {"frequency_cm-1": 886, "symmetry": "A″", "area_percent_of_strongest": 1, "kinetic_energy_and_motion": "O 86%; stretches Mo–O"}, {"frequency_cm-1": 896, "symmetry": "A″", "area_percent_of_strongest": "<1", "kinetic_energy_and_motion": "O 85%, Mo 15%; stretches Mo–O"}, {"frequency_cm-1": 948, "symmetry": "A′", "area_percent_of_strongest": 6, "kinetic_energy_and_motion": "O 88%; stretches Mo–O"}, {"frequency_cm-1": 989, "symmetry": "A″", "area_percent_of_strongest": 3, "kinetic_energy_and_motion": "O 95%; stretches Mo–O"}, {"frequency_cm-1": 1006, "symmetry": "A″", "area_percent_of_strongest": 2, "kinetic_energy_and_motion": "O 96%; stretches Mo–O"}, {"frequency_cm-1": 1022, "symmetry": "A′", "area_percent_of_strongest": "<1", "kinetic_energy_and_motion": "O 86%; stretches Mo–O"}], "optical_modes_by_where_symmetry_allows_them": {"Raman and infrared": "22A′ + 23A″"}, "mean_electronic_permittivity": 5.52}, "measured": ["Measured on MoO3 (Pnma): electronic permittivity 5.7.", "Measured on MoO3 (Pnma): electronic permittivity 5 (300 K, average over directions).", "Measured on MoO3 (Pnma): electronic permittivity 5.31."], "structure": {"cell": {"a": 8.181, "b": 4.887, "c": 5.328, "beta": 108.12}, "sites": [["Mo", "2a", 0, 0.2286, 0], ["Mo", "2a", 0.5009, 0.2693, 0.7111], ["O", "2a", 0.1972, 0.0832, 0.0931], ["O", "2a", 0.3978, 0.507, 0.939], ["O", "2a", 0.5168, 0.0232, 1.016], ["O", "2a", 0.7051, 0.3889, 0.8134], ["O", "2a", 0.8939, 0.0226, 0.1845], ["O", "2a", 1.023, 0.4658, 0.7001]], "relaxed_in": "r²SCAN+rVV10", "starting_structure": "a calculated one from the Materials Project"}, "ground_state": {"method": "r²SCAN+rVV10", "program": "dft", "energy_above_hull_meV_per_atom": 81, "magnetic_order": "none"}, "notes_on_the_results": {"notes": ["Its lines under 50 cm⁻¹ aren't counted among the strongest, in the shares or in the efficiencies. They lie close to the laser's own line, and their areas go nearly as the inverse square of an unsure frequency. As calculated, and in percent of the strongest line above 50 cm⁻¹, the area is 2 at 46 cm⁻¹.", "In the vibration at 101 cm⁻¹, with the largest move of an atom taken as 0.1 Å, the first-order changes of length include −0.05 to +0.05 Å for Mo–O (1.69 to 1.99 Å long, and changing most at 1.81).", "For the three strongest lines above 50 cm⁻¹, the sites with at least 15% of the kinetic energy are: Mo1 (39%) and Mo2 (33%) in the A″ line at 101 cm⁻¹; O6 (51%) and O5 (34%) in the A′ line at 641 cm⁻¹; O3 (32%) and Mo2 (25%) in the A′ line at 304 cm⁻¹. An element's sites are numbered in the structure's order.", "With a least direct gap of only 1.47 eV in r²SCAN+rVV10, the Raman strengths are rough, and in our test a gap of 1.2 eV gave ZnO the wrong strongest line. They grow fast as a gap narrows, so any error in the gap shows in them, and a laser of 2.33 eV that is near the real gap, or above it, gives other strengths, by resonance.", "The remaining notes are on the crystal's structure and ground state.", "In a separate calculation of its elastic constants at 0 K, a strain lowered the structure's energy, so it came out mechanically unstable. These values are for it undistorted.", "The crystal's relaxation moved far from the starting structure.", "Started from a learned potential's guess instead, DFT relaxes the crystal into another form, with space group Pc and 12.95 Å³ per atom, which is 64 meV per atom lower.", "The crystal lies 81 meV per atom above another structure of this formula, in space group P2_1/c.", "Another structure of this formula, a measured one (COD 9014987) in space group Pnma, lies 57 meV per atom below the crystal."]}, "run_times": {"this_property": ["r²SCAN+rVV10 finite-difference Γ-point phonons with their ground state (16 atoms, 120 k-points): 8.1 min on 16 vCPUs (Intel Xeon).", "r²SCAN DFPT permittivity and Born charges with their ground state (16 atoms, 120 k-points, further k-points of its own for the field's response): 2.2 min on 16 vCPUs (Intel Xeon).", "r²SCAN DFPT Raman tensors and χ⁽²⁾ with their ground state (16 atoms, 75 k-points, 144-point k-mesh for the density and further k-points of its own for the field's response): 5.2 min on 16 vCPUs (Intel Xeon).", "Together these used 4.1 vCPU-hours."]}}